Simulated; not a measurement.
{"formula": "GdRu2CP", "space_group": "Cmcm", "property": "magnetic ground state among collinear orders", "method": {"name": "r²SCAN", "program": "dft", "known_error": "On compounds whose moments are Gd's in our tests, it told rightly whether a magnet has a net moment or is an antiferromagnet in 74 of 88, and gave a net moment to 14 of the 68 antiferromagnets. Its competing phases and elements may have used any of our builds. Put on one zero, their energies agreed within 0.13 meV per atom in nine of ten, but about one magnetic run in fifty ended in another state."}, "notes": ["The moments are spins alone, and a site's is that within a sphere whose radius is about 0.4 of its atom's shortest bond.", "r²SCAN can choose the wrong magnetic order in a metal."], "caution": "Some of these results are doubtful; see the notes after them.", "values": {"magnetic_order": "antiferromagnetic", "kind_of_order_is_decided_in_this_method": true, "net_moment_μB_per_formula_unit": 0.0, "site_moments_μB": {"Gd": [6.97, -6.97]}, "list_of_orders": [{"order": "the ground state's order (spins opposed in all of the Gd–Gd pairs at 3.66 Å, none at 3.81 Å and none at 5.80 Å)", "energy_meV_per_magnetic_atom": -5.8}, {"order": "spins opposed in none of the Gd–Gd pairs at 3.66 Å, all at 3.81 Å and half at 5.80 Å", "energy_meV_per_magnetic_atom": -4.7}, {"order": "spins opposed in half of the Gd–Gd pairs at 3.66 Å, none at 3.81 Å and none at 5.80 Å", "energy_meV_per_magnetic_atom": -3.5}, {"order": "spins opposed in half of the Gd–Gd pairs at 3.66 Å, all at 3.81 Å and half at 5.80 Å", "energy_meV_per_magnetic_atom": -3.5}, {"order": "parallel spins", "energy_meV_per_magnetic_atom": 0}]}, "structure": {"cell": {"a": 3.809, "b": 10.951, "c": 7.056}, "sites": [["Gd", "4c", 0, 0.4548, 0.25], ["Ru", "8f", 0, 0.166, 0.0539], ["C", "4a", 0, 0, 0], ["P", "4c", 0, 0.7304, 0.25]], "relaxed_in": "r²SCAN", "starting_structure": "a calculated one, made by putting other elements into a structure from the Materials Project or the Crystallography Open Database and relaxing it with the learned potential PET-OMat"}, "ground_state": {"method": "r²SCAN", "program": "dft", "energy_above_hull_meV_per_atom": 0}, "notes_on_the_results": {"notes": ["By their coarse meshes of k-points, the list's energies can be several meV off.", "Spins are opposed in all of the Gd–Gd pairs at 3.66 Å and in none at 3.81 Å. The spins form alternating (001) layers, 3.5 Å apart.", "This is the lowest state found from nine collinear starts. The list's distances and energies, per Gd, are from rougher runs with fewer k-points, on the structure relaxed from parallel spins. With the full k-points, and relaxed only where that promised a gain, this state lies 6.9 meV per Gd below parallel spins. Relaxing this order promised next to no gain, so its structure is the one to which the parallel start relaxed. The list leaves out further states, from −2.6 up."]}}